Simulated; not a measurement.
{"formula": "CsYbAlSe3", "space_group": "Cmcm", "property": "relaxed structure and formation energy", "method": {"name": "r²SCAN+rVV10", "program": "our DFT code", "known_error": "On compounds with a large volume per atom in our tests, it missed measured formation enthalpies by 0.06 eV per atom and volumes by 1.7% on average. Its competing phases and elements may have used any of our builds. Put on one zero, their energies agreed within 0.13 meV per atom in nine of ten, but about one magnetic run in fifty ended in another state."}, "notes": ["A learned potential took the relaxation's first steps, and DFT finished it. No distortion of lower symmetry was looked for, except any that an order of spins or orbitals brings, so the crystal may be unstable against one.", "The values with spin–orbit coupling rest on a further run, with no atom moved. All the others leave it out. In our tests on six compounds, our DFT code and VASP differed by 0.01 eV per atom on average in the coupling's effect on the formation energy.", "The hull is built from a list of measured and predicted phases of these elements, in the same method. Most of those were relaxed by a learned potential and then loosely by DFT, which in a few left the potential's cell as it was.", "A label such as Se1 counts that element's sites, in the structure's order.", "The formation energy is relative to bcc Cs, fcc Yb, fcc Al and trigonal Se.", "Our list of phases has no other structure of this formula, so none was compared.", "r²SCAN binds trivalent Yb too weakly, by about 0.6 eV for each Yb atom beyond its usual error, and divalent YbCl₂ by 0.4, in our tests against measurement."], "caution": "Some of these results are doubtful; see the notes after them.", "structure": {"cell": {"a": 4.11, "b": 15.963, "c": 11.085}, "sites": [["Cs", "4c", 0, 0.2637, 0.25], ["Yb", "4a", 0, 0, 0], ["Al", "4c", 0, 0.5437, 0.25], ["Se", "4c", 0, 0.9512, 0.25], ["Se", "8f", 0, 0.3797, 0.5689]], "relaxed_in": "r²SCAN+rVV10", "before_relaxation": {"source": "a calculated one from the Open Quantum Materials Database", "space_group": "Cmcm", "cell": {"a": 4.148, "b": 16.422, "c": 11.439}, "sites": [["Cs", "4c", 0, 0.2583, 0.25], ["Yb", "4a", 0, 0, 0], ["Al", "4c", 0, 0.5419, 0.25], ["Se", "4c", 0, 0.9504, 0.25], ["Se", "8f", 0, 0.3838, 0.5737]]}}, "values": {"formation_energy_eV_per_atom": -1.627, "energy_above_hull_meV_per_atom": 63, "cohesive_energy_eV_per_atom": 4.11, "band_gap_eV": 0.0, "states_at_fermi_level_per_eV_per_atom": null, "unenhanced_sommerfeld_coefficient_mJ_per_K2_per_mol_of_atoms": null, "density_g_per_cm3": 5.2, "volume_Å3_per_atom": 30.31, "magnetic_order": "none", "formation_energy_with_spin_orbit_eV_per_atom": -1.617, "band_gap_with_spin_orbit_eV": 0.0, "states_at_fermi_level_with_spin_orbit_per_eV_per_atom": null, "dimensions_of_bonding": 3, "is_polar": false, "nearest_neighbours_Å": {"Al–Se": 2.35, "Yb–Se": 2.88, "Cs–Se": 3.63}, "neighbours": {"Cs": "8 Se (2 at 3.63, 4 at 3.67 and 2 at 3.99 Å)", "Yb": "6 Se (2 at 2.88 and 4 at 2.91 Å) [YbSe₆ octahedron, angles 86 to 94°]", "Al": "4 Se (2 at 2.35 and 2 at 2.53 Å) [AlSe₄ tetrahedron, angles 108 to 117°]", "Se1": "2 Al at 2.53 Å (109° apart), 2 Yb at 2.88 Å and 2 Cs at 3.63 Å", "Se2": "1 Al at 2.35 Å, 2 Yb at 2.91 Å and 3 Cs (2 at 3.67 and 1 at 3.99 Å)"}, "shortest_distances_of_other_pairs_Å": {"Yb–Al": 3.52}, "lowest_mixture_of_other_formulas": [{"formula": "CsAlSe2", "space_group": "C2/c", "share_of_atoms": 0.667, "formation_energy_eV_per_atom": -1.388, "structure_is_from": "OQMD"}, {"formula": "YbSe", "space_group": "Fm-3m", "share_of_atoms": 0.333, "formation_energy_eV_per_atom": -2.295, "structure_is_from": "the Materials Project"}], "energy_above_that_mixture_meV_per_atom": 63}, "notes_on_the_results": {"notes": ["Through its 6 Se, Yb shares edges with 2 Yb and 4 Al, and corners with 2 Yb (Yb–Se–Yb 149°). Through its 4 Se, Al shares edges with 4 Yb, and corners with 2 Al (Al–Se–Al 109°). That count leaves out Cs.", "No moments survive from a start with parallel spins.", "Any gap is under 0.05 eV, as the valence and conduction bands touch or nearly do. r²SCAN puts ytterbium's filled 4f states too high, which often closes a gap. In that functional the crystal's electrons nearly fill whole bands, so the real one may well be a semiconductor.", "With spin–orbit coupling it has no gap, as the valence and conduction bands touch. Without it there is none, as they touch.", "No value is given for the states at the Fermi level or the Sommerfeld coefficient, since the states vary too steeply with energy there for an average to describe them."]}, "run_times": {"relaxation_and_ground_state": ["The learned potential PET-MAD, first guess at the structure, which DFT may not use (12 atoms): 14 s on 4 vCPUs (AMD EPYC).", "Our DFT code, r²SCAN+rVV10 single point, 2 runs (12 atoms): 8 s (120 k-points, light settings) and 13 s (24 k-points, spin-polarised) on 4 vCPUs (AMD EPYC).", "Our DFT code, r²SCAN+rVV10 single point, 2 runs (12 atoms): 10 s (120 k-points, spin-polarised, light settings) and 15 s (288 k-points) on 16 vCPUs.", "Our DFT code, r²SCAN+rVV10 relaxation (12 atoms, 120 k-points, 6 steps): 9 s on 16 vCPUs (AMD EPYC).", "Our DFT code, r²SCAN+rVV10 single point with band energies, 4 runs (12 atoms, 144 k-points): from 10 s (bands at 15 k-points) to 42 s (bands at 43 k-points) on 16 vCPUs, summing to 84 s.", "Our DFT code, r²SCAN+rVV10 single point with density of states (12 atoms, 81 k-points, 648-point k-mesh for the density of states): 17 s on 16 vCPUs (AMD EPYC).", "Our DFT code, r²SCAN+rVV10+SOC single point with density of states (12 atoms, 81 k-points, 648-point k-mesh for the density of states): 31 s on 16 vCPUs (AMD EPYC).", "Our DFT code, r²SCAN+rVV10+SOC single point with band energies (12 atoms, 81 k-points, bands at 14 k-points): 13 s on 16 vCPUs (AMD EPYC).", "Together these used 50 vCPU-minutes."]}}